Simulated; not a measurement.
{"formula": "AcRhAsN", "space_group": "P4/nmm", "property": "magnetic ground state among collinear orders", "method": {"name": "r²SCAN", "program": "dft", "known_error": "On metals with no moment on V to Ni or in an f shell in our tests, it told rightly whether a magnet has a net moment or is an antiferromagnet in 4 of 7, gave moments to 7 of 18 that have no magnetic order, and made weak magnets' moments several times too large."}, "notes": ["The moments are spins alone, and a site's is that within a sphere whose radius is about 0.4 of its atom's shortest bond.", "The values with spin–orbit coupling rest on a further run, with no atom moved and the spins started along c. All the others leave it out.", "The polarisation is averaged over about 0.1 eV."], "caution": "Some of these results are doubtful; see the notes after them.", "structure": {"origin_choice": 2, "cell": {"a": 4.079, "c": 8.713}, "sites": [["Ac", "2c", 0.25, 0.25, 0.3388], ["Rh", "2a", 0.75, 0.25, 0], ["As", "2c", 0.25, 0.25, 0.8457], ["N", "2c", 0.25, 0.25, 0.628]], "relaxed_in": "r²SCAN", "starting_structure": "a calculated one from the Alexandria database"}, "values": {"magnetic_order": "ferromagnetic", "kind_of_order_is_decided_in_this_method": false, "net_moment_μB_per_formula_unit": 0.24, "magnetisation_T": 0.038, "site_moments_μB": {"Rh": 0.2}, "spin_polarisation_at_fermi_level_percent": 37, "with_spin_orbit": {"sizes_of_spin_moments_μB": {"Rh": 0.24}, "net_spin_moment_μB_per_formula_unit": 0.32}, "without_it_on_the_same_k_points": {"sizes_of_spin_moments_μB": {"Rh": 0.24}, "net_spin_moment_μB_per_formula_unit": 0.32}, "list_of_orders": [{"order": "no moments", "energy_meV_per_magnetic_atom": -0.6}, {"order": "parallel spins", "energy_meV_per_magnetic_atom": 0}]}, "ground_state": {"method": "r²SCAN", "program": "dft", "energy_above_hull_meV_per_atom": 0}, "notes_on_the_results": {"notes": ["By their coarse meshes of k-points, the list's energies can be several meV off.", "The magnetic order is undecided, since the lowest states are too close to rank with confidence. The values are for one of them. DFT often gives a metal weak moments that the real one lacks, so this one's may not be real.", "No state is clearly lower than this one, of those found from nine collinear starts. The list's distances and energies, per Rh, are from rougher runs with fewer k-points, on the structure relaxed from parallel spins. With the full k-points, and relaxed only where that promised a gain, the best other state lies 2.3 meV per Rh higher. One rougher run, whose opposed spins are slight within the atomic spheres, ended 1.6 meV per Rh above parallel spins, and isn't counted among the other states.", "Its states at the Fermi level have no value with spin–orbit coupling, since the ground state and the further runs with it and without it don't all have the same net moment, which may or may not be the coupling's doing."]}}